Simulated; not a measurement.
{"formula": "Ba2FePdO6", "space_group": "Fm-3m", "property": "relaxed structure and formation energy", "method": {"name": "r²SCAN+U (U = 2.5 eV on Fe)", "program": "dft", "known_error": "On oxides and halides with a U in our tests, it missed measured formation enthalpies by 0.03 eV per atom and volumes by 1% on average. Its competing phases and elements may have used any of our builds. Put on one zero, their energies agreed within 0.13 meV per atom in nine of ten, but about one magnetic run in fifty ended in another state."}, "notes": ["A learned potential took the relaxation's first steps, and DFT finished it. No distortion of lower symmetry was looked for, except any that an order of spins or orbitals brings, so the crystal may be unstable against one.", "The hull is built from a list of measured and predicted phases of these elements, in the same method. Most of those were relaxed by a learned potential and then loosely by DFT, which in a few left the potential's cell as it was.", "The energies of the metals with a U, and of O₂, F₂ and Cl₂, each have a shift that is fitted to measured formation enthalpies.", "The states at the Fermi level are averaged over about 0.1 eV.", "The formation energy is relative to bcc Ba, Fe's fitted energy, fcc Pd (ferromagnetic in r²SCAN, unlike the real metal; the moments lower that metal by about 10 meV per Pd atom) and O₂'s fitted energy.", "Our list of phases has no other structure of this formula, so none was compared.", "r²SCAN+U can choose the wrong magnetic order, or give one to a crystal that really has none."], "caution": "Some of these results are doubtful; see the notes after them.", "values": {"formation_energy_eV_per_atom": -1.905, "energy_above_hull_meV_per_atom": 75, "band_gap_eV": 0.0, "states_at_fermi_level_per_eV_per_atom": 0.5, "unenhanced_sommerfeld_coefficient_mJ_per_K2_per_mol_of_atoms": 1.18, "density_g_per_cm3": 6.84, "volume_Å3_per_atom": 12.94, "magnetic_order": "ferrimagnetic", "kind_of_order_is_decided_in_this_method": null, "net_moment_μB_per_formula_unit": 1.0, "dimensions_of_bonding": 3, "is_polar": false, "nearest_neighbours_Å": {"Fe–O": 2.0, "Pd–O": 2.01, "Ba–O": 2.84}, "neighbours": {"Ba": "12 O at 2.84 Å [BaO₁₂ cuboctahedron]", "Fe": "6 O at 2.00 Å [FeO₆ octahedron]", "Pd": "6 O at 2.01 Å [PdO₆ octahedron]", "O": "1 Fe at 2.00 Å, 1 Pd at 2.01 Å (Fe–O–Pd 180°) and 4 Ba at 2.84 Å"}, "shortest_distances_of_other_pairs_Å": {"Ba–Fe": 3.48, "Ba–Pd": 3.48}, "lowest_mixture_of_other_formulas": [{"formula": "BaFeO3", "space_group": "R3m", "share_of_atoms": 0.5, "formation_energy_eV_per_atom": -2.208}, {"formula": "BaPdO3", "space_group": "P6_3cm", "share_of_atoms": 0.5, "formation_energy_eV_per_atom": -1.752, "structure_is_by_analogy": true}], "energy_above_that_mixture_meV_per_atom": 75}, "structure": {"cell": {"a": 8.029}, "sites": [["Ba", "8c", 0.25, 0.25, 0.25], ["Fe", "4a", 0, 0, 0], ["Pd", "4b", 0.5, 0.5, 0.5], ["O", "24e", 0.2493, 0, 0]], "relaxed_in": "r²SCAN+U (U = 2.5 eV on Fe)", "before_relaxation": {"source": "a calculated one from the Alexandria database", "space_group": "Fm-3m", "cell": {"a": 8.151}, "sites": [["Ba", "8c", 0.25, 0.25, 0.25], ["Fe", "4a", 0, 0, 0], ["Pd", "4b", 0.5, 0.5, 0.5], ["O", "24e", 0.2494, 0, 0]]}}, "notes_on_the_results": {"notes": ["Through its 12 O, Ba shares faces with 6 Ba, 4 Fe and 4 Pd, and corners with 12 Ba. Through its 6 O, Fe shares faces with 8 Ba, and corners with 6 Pd. Through its 6 O, Pd shares faces with 8 Ba, and corners with 6 Fe.", "The Pd ions lie on a symmetry axis and, by a rough count from the net moment, may have their d level partly filled. Uniform strains that split it led to no clearly lower state, but no run started from a Jahn–Teller distortion that alternates from ion to ion. So r²SCAN+U could have missed a gap that needs such a distortion, or an order of the orbitals or charges.", "In its magnetic order, a distortion shifts atoms by up to 0.02 Å, which is averaged out in the structure that is given.", "Occupations of the d shells' natural orbitals, out of 1 for each spin, with U = 2.5 eV on Fe: Fe, majority 1.00 × 3, 0.96 × 2 and minority 0.24 × 2, 0.15 × 3.", "The electrons with a U may settle in several states, and this is the lowest that a search found in this cell.", "The crystal comes out as a metal with its U, which suits insulators: a U favours moments, and an order of charges or orbitals that would open a gap can be missed.", "The search for the ground state also went on from the structure and moments of another calculation of this crystal, which had ended lower than its usual starts, and whose times aren't counted here.", "An antiferromagnet with a longer period may be lower."]}, "run_times": {"relaxation_and_ground_state": ["The learned potential PET-OMat, first guess at the structure, which DFT may not use (10 atoms): 9 s on 4 vCPUs (AMD EPYC).", "r²SCAN+U single point, 20 runs: from 7 s (10 atoms, 6×6×6 k-mesh, light settings) to 33 s (20 atoms, 108 k-points, spin-polarised, light settings) on 4 vCPUs (AMD EPYC), summing to 5.2 min.", "r²SCAN+U single point, 9 runs (spin-polarised): from 7 s (20 atoms, 25 k-points, light settings) to 50 s (20 atoms, 392 k-points) on 16 vCPUs, summing to 3.4 min.", "r²SCAN+U search for the lowest filling of the orbitals, 2 runs (spin-polarised, light settings): 8 s (10 atoms, 3×3×3 k-mesh) and 13 s (20 atoms, 16 k-points) on 4 vCPUs (AMD EPYC).", "r²SCAN+U search for the lowest filling of the orbitals (20 atoms, 16 k-points, spin-polarised, light settings): 14 s on 16 vCPUs (Intel Xeon).", "r²SCAN+U relaxation, 7 runs (spin-polarised): from 12 s (10 atoms, 7×7×7 k-mesh, 4 steps) to 66 s (20 atoms, 196 k-points, 6 steps) on 16 vCPUs, summing to 5.4 min.", "r²SCAN+U single point, 5 runs (10 atoms, spin-polarised, light settings): from 14 s (6×6×6 k-mesh) to 20 s (5×5×5 k-mesh) on 4 vCPUs (AMD EPYC), summing to 85 s.", "r²SCAN+U single point with band energies, 2 runs (20 atoms, 392 k-points, spin-polarised): 43 s (bands at 14 k-points) and 2.1 min (bands at 98 k-points) on 16 vCPUs (Intel Xeon).", "Together these used 3.6 vCPU-hours."]}}